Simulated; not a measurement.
{"formula": "Sr4La2MgRu2O12", "space_group": "P4/nmm", "property": "band gap", "method": {"name": "HSE06, without phonons or spin–orbit coupling", "program": "dft", "known_error": "In our tests HSE06 and r²SCAN disagreed on which magnets are half-metals, as on Co₂MnSi and Co₂FeSi, and we have no test of one spin's gap against measurement."}, "notes": ["HSE06 exaggerates a metal's splitting of the spins, and can make a half-metal of one that really has no such gap, or no moments.", "The calculation keeps the crystal's symmetry, so it could miss a gap that needs orbitals or charges to order, or atoms to pair.", "Spin–orbit coupling, which is left out, can open a gap in a partly filled 4d or 5d shell.", "The remaining notes are on the crystal's structure and ground state.", "Without a U, r²SCAN can turn an insulating oxide or halide with moments into a metal.", "r²SCAN can give a metal moments that are too large, or that the real one lacks, and can choose the wrong order."], "caution": "Some of these results are doubtful; see the notes after them.", "structure": {"origin_choice": 2, "cell": {"a": 3.887, "c": 37.934}, "sites": [["Sr", "2c", 0.25, 0.25, 0.0348], ["Sr", "2c", 0.25, 0.25, 0.1326], ["Sr", "2c", 0.25, 0.25, 0.7012], ["Sr", "2c", 0.25, 0.25, 0.798], ["La", "2c", 0.25, 0.25, 0.3717], ["La", "2c", 0.25, 0.25, 0.4626], ["Mg", "2c", 0.25, 0.25, 0.5832], ["Ru", "2c", 0.25, 0.25, 0.251], ["Ru", "2c", 0.25, 0.25, 0.9164], ["O", "2c", 0.25, 0.25, 0.1969], ["O", "2c", 0.25, 0.25, 0.3057], ["O", "2c", 0.25, 0.25, 0.524], ["O", "2c", 0.25, 0.25, 0.6395], ["O", "2c", 0.25, 0.25, 0.8623], ["O", "2c", 0.25, 0.25, 0.9705], ["O", "4f", 0.75, 0.25, 0.0836], ["O", "4f", 0.75, 0.25, 0.2505], ["O", "4f", 0.75, 0.25, 0.4172]], "relaxed_in": "r²SCAN", "starting_structure": "a calculated one from the Materials Project"}, "values": {"band_gap_eV": 0.0, "gap_of_one_spin_eV": 1.56}, "ground_state": {"method": "r²SCAN", "program": "dft", "energy_above_hull_meV_per_atom": 35, "band_gap_eV": 0.0, "magnetic_order": "ferromagnetic", "kind_of_order_is_decided_in_this_method": false}, "notes_on_the_results": {"notes": ["It is a half-metal in HSE06: the majority spin has a gap of 1.56 eV, with the Fermi level about 1.0 eV above the gap's lower edge.", "HSE06's state is the lower of two that were found with the d or f orbitals filled differently, by 3 meV per atom.", "In r²SCAN it is a half-metal too.", "The remaining notes are on the crystal's structure and ground state.", "The crystal's relaxation began in space group C2/m with 42 atoms in the primitive cell, and ended within 0.03 Å of the higher symmetry of space group P4/nmm.", "The magnetic order is undecided, since the lowest states are too close to rank with confidence.", "The ground state leaves out spin–orbit coupling, which is strong on Ru, and can change or remove the moments, and with them the order and any gap."]}, "run_times": {"this_property": ["HSE06 single point with band energies (42 atoms, 36 k-points, bands at 6 k-points, spin-polarised): 32 min on 32 vCPUs (AMD EPYC).", "PBEsol+U single point, 3 runs (42 atoms, 15 k-points, spin-polarised): 3.7 to 6.0 min each on 4 vCPUs (AMD EPYC), summing to 14 min.", "PBEsol+U single point (42 atoms, 15 k-points, spin-polarised): 12 min on 16 vCPUs (AMD EPYC).", "PBEsol+U search for the lowest filling of the orbitals (42 atoms, 15 k-points, spin-polarised, light settings): 19 min on 16 vCPUs (AMD EPYC).", "PBEsol+U single point, 2 runs (42 atoms, 15 k-points, spin-polarised): 48 to 97 s each on 4 vCPUs (AMD EPYC).", "HSE06 single point with band energies (42 atoms, 36 k-points, bands at 6 k-points, spin-polarised): 5.0 min on 32 vCPUs (AMD EPYC).", "Together these used 29 vCPU-hours."]}}